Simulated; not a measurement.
{"formula": "Tb2TiO5", "space_group": "Pnma", "property": "electric field gradients and quadrupole couplings", "method": {"name": "r²SCAN", "program": "our DFT code", "known_error": "In our tests on 74 crystals, 83 quadrupole couplings of various elements lay typically 10% from the measured ones, and within 25% four times in five, though small ones can be far off."}, "notes": ["The gradients are for atoms at rest. Vzz is the tensor's principal value of largest size. A coupling is the size of eQVzz/h, for the isotope's tabulated quadrupole moment Q (Stone, IAEA, INDC(NDS)-0833, 2021). A site's number counts its element's sites in the structure's order.", "Any hyperfine field from the 4f moments of Tb is left out.", "The remaining notes are on the crystal's structure and ground state.", "Tb is calculated as trivalent, with its 4f electrons held in the core, so their moment and levels are left out. Its PAW file is pslibrary's, regenerated with an added f projector that was set by agreement with VASP.", "Tb's filled 4f level can really lie above the anions' bands, and narrow the gap greatly.", "The gap in r²SCAN is usually too narrow, unless a real 4f level lies inside it."], "caution": "Some of these results are doubtful; see the notes after them.", "structure": {"cell": {"a": 10.381, "b": 3.704, "c": 11.275}, "sites": [["Tb", "4c", 0.1145, 0.25, 0.2233], ["Tb", "4c", 0.1367, 0.25, 0.5558], ["Ti", "4c", 0.1745, 0.25, 0.8802], ["O", "4c", 0.008, 0.25, 0.8455], ["O", "4c", 0.2238, 0.25, 0.0419], ["O", "4c", 0.257, 0.25, 0.7298], ["O", "4c", 0.2643, 0.25, 0.3829], ["O", "4c", 0.4933, 0.25, 0.1049]], "relaxed_in": "r²SCAN", "starting_structure": "a calculated one from the Materials Project"}, "values": {"sites": {"Tb1": {"Vzz_1e21_V_per_m2": null}, "Tb2": {"Vzz_1e21_V_per_m2": null}, "Ti": {"Vzz_1e21_V_per_m2": -4.81, "asymmetry": 0.01, "Vzz_axis": "towards a neighbouring O", "isotope": "49Ti", "quadrupole_coupling_size_MHz": 28.7, "highest_NQR_line_MHz": 6.15}, "O1": {"Vzz_1e21_V_per_m2": -1.17, "asymmetry": 0.89, "isotope": "17O", "quadrupole_coupling_size_MHz": 0.722, "highest_NQR_line_MHz": 0.194}, "O2": {"Vzz_1e21_V_per_m2": -2.04, "asymmetry": 0.68, "isotope": "17O", "quadrupole_coupling_size_MHz": 1.26, "highest_NQR_line_MHz": 0.352}, "O3": {"Vzz_1e21_V_per_m2": -2.08, "asymmetry": 0.84, "isotope": "17O", "quadrupole_coupling_size_MHz": 1.29, "highest_NQR_line_MHz": 0.349}, "O4": {"Vzz_1e21_V_per_m2": -3.65, "asymmetry": 0.72, "isotope": "17O", "quadrupole_coupling_size_MHz": 2.26, "highest_NQR_line_MHz": 0.626}, "O5": {"Vzz_1e21_V_per_m2": 1.53, "asymmetry": 0.73, "isotope": "17O", "quadrupole_coupling_size_MHz": 0.947, "highest_NQR_line_MHz": 0.262}}}, "ground_state": {"method": "r²SCAN", "program": "our DFT code", "energy_above_hull_meV_per_atom": 0, "magnetic_order_without_4f_moments": "none"}, "notes_on_the_results": {"notes": ["In 10²¹ V/m², Vzz comes out as +10.8 (asymmetry 0.02) at Tb1 and +11.4 (asymmetry 0.14) at Tb2. That isn't given as a value, since the 4f electrons are frozen as a round shell, which leaves out their own gradient.", "Among the atoms of Ti, Vzz lies along 2 different directions.", "Where the asymmetry is near 1, Vzz's sign and axis say little.", "The remaining notes are on the crystal's structure and ground state.", "Learned potentials relaxed some other structures of this formula and put them higher, and DFT didn't calculate them, so one may still be lower."]}, "run_times": {"this_property": ["Our DFT code, r²SCAN single point with electric field gradients (32 atoms, 90 k-points): 16 s on 16 vCPUs (AMD EPYC)."]}}